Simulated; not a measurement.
{"formula": "C10H9CuN3O6PV", "space_group": "P-1", "property": "orbital make-up of the electronic states", "method": {"name": "r²SCAN+rVV10, with Löwdin's projections of the states", "program": "our DFT code", "known_error": "In our tests on 61 crystals, our DFT code and VASP agreed within 0.05 eV on a centre and 1 point on a share nine times in ten, but another choice of orbitals often changes a share by 10 to 60% of itself, and typically moves a centre by 0.1 eV, or by 0.3 for an early metal's d and 0.7 for a metal's p."}, "notes": ["Our DFT code projects the states on free atoms' orbitals, made orthogonal by Löwdin's method, and our own script averages over energy, so counts and shares are approximate.", "A shell's centre is the mean energy of the middle 80% of its filled states, over all its element's atoms, and its marks are the means around their 10% and 90% points. Its count includes its share of the bonds, so a formally empty shell has one too.", "What a shell has below the lowest energy that is counted, as in the 2s bands of N, O and F, is left out, so its count can be short.", "Energies are from the valence-band top, and states are counted down to −12 eV. A shell may have gaps between its marks, so its centre is a mean and needn't be a level. Weight in a distant band can pull a mark far out, and the centre too.", "The shares of the highest filled and the lowest empty state are means over any states that are degenerate with them. Those within 0.3 eV can differ, since a flatter band nearby can outweigh that state.", "The rest of the states lies in shells that aren't named, such as most elements' outer s, or in no orbital, as between the atoms. Most metals' empty p shells aren't projected on, so their neighbours' counts and shares take in part of that weight.", "The remaining notes are on the crystal's structure and ground state.", "r²SCAN binds monovalent Cu in oxides too weakly against divalent Cu and the metal, by about 0.1 eV for each Cu atom in our test against measurement. So it makes Cu₂O unstable against CuO and Cu, though the real one is stable.", "Without a U, the gap in r²SCAN+rVV10 of a compound with moments on an open d shell can be several times too narrow.", "r²SCAN+rVV10 can choose the wrong magnetic order, or give one to a crystal that really has none."], "caution": "The crystal's structure or ground state is in some doubt; see the notes after the results.", "values": {"filled_shells": {"Cu 3d": {"electrons_per_atom": 9.2, "centre_eV": -2.3, "lower_mark_eV": -4.7, "upper_mark_eV": -0.7}, "V 3d": {"electrons_per_atom": 3.0, "centre_eV": -4.22, "lower_mark_eV": -6.6, "upper_mark_eV": -2.6}, "C 2p": {"electrons_per_atom": 2.7, "centre_eV": -5.24, "lower_mark_eV": -9.5, "upper_mark_eV": -1.6}, "P 3p": {"electrons_per_atom": 1.1, "centre_eV": -6.14, "lower_mark_eV": -7.4, "upper_mark_eV": -2.8}, "O 2p": {"electrons_per_atom": 4.9, "centre_eV": -3.67, "lower_mark_eV": -7.0, "upper_mark_eV": -1.6}, "N 2p": {"electrons_per_atom": 3.5, "centre_eV": -5.44, "lower_mark_eV": -9.9, "upper_mark_eV": -1.3}, "H 1s": {"electrons_per_atom": 0.6, "centre_eV": -6.28, "lower_mark_eV": -9.9, "upper_mark_eV": -3.7}}, "shares_within_0.3_eV_of_the_valence_band_top_percent": {"C 2p": 59, "N 2p": 30, "Cu 3d": 6, "O 2p": 3, "V 3d": 1, "the rest": 1}, "shares_within_0.3_eV_of_the_conduction_band_bottom_percent": {"Cu 3d": 57, "N 2p": 14, "O 2p": 9, "V 3d": 6, "C 2p": 2, "H 1s": 1, "the rest": 10}, "shares_of_the_highest_filled_state_percent": {"C 2p": 62, "N 2p": 29, "Cu 3d": 6, "O 2p": 2, "V 3d": 1, "the rest": 1}, "shares_of_the_lowest_empty_state_percent": {"Cu 3d": 57, "N 2p": 14, "V 3d": 8, "O 2p": 6, "C 2p": 2, "H 1s": 1, "P 3p": 1, "the rest": 10}, "other_spins_edge_below_the_valence_band_top_eV": 0.04, "other_spins_edge_above_the_conduction_band_bottom_eV": 1.02, "top_and_bottom_have_opposite_spins": false}, "structure": {"cell": {"a": 7.258, "b": 9.206, "c": 10.339, "alpha": 110.41, "beta": 107.27, "gamma": 86.62}, "sites": [["Cu", "2i", 0.1984, 0.5156, 0.2564], ["V", "2i", 0.4084, 0.6908, 0.1032], ["C", "2i", -0.0164, 0.7831, 0.8079], ["C", "2i", 0.0323, 0.0722, 0.3459], ["C", "2i", 0.0267, 0.918, 0.7918], ["C", "2i", 0.1299, 0.198, 0.461], ["C", "2i", 0.1709, 0.3315, 0.4362], ["C", "2i", 0.3247, 0.798, 0.4815], ["C", "2i", 0.3214, 0.6007, 0.5717], ["C", "2i", 0.4198, 0.9008, 0.6155], ["C", "2i", 0.4196, 0.6997, 0.7119], ["C", "2i", 0.4706, 0.8494, 0.7331], ["P", "2i", 0.1864, 0.3768, 0.9188], ["O", "2i", 0.0222, 0.3266, 0.7823], ["O", "2i", 0.1397, 0.3875, 0.0546], ["O", "2i", 0.3546, 0.2593, 0.9023], ["O", "2i", 0.2813, 0.5368, 0.9368], ["O", "2i", 0.2862, 0.8431, 0.1269], ["O", "2i", 0.4254, 0.62, 0.2335], ["N", "2i", 0.1162, 0.3404, 0.3034], ["N", "2i", 0.2796, 0.6491, 0.4587], ["N", "2i", 0.2719, 0.4527, 0.5548], ["H", "2i", 0.0006, 0.9666, 0.3609], ["H", "2i", 0.026, 0.7699, 0.9123], ["H", "2i", 0.1053, 0.0135, 0.8852], ["H", "2i", 0.2821, 0.8301, 0.3859], ["H", "2i", 0.1724, 0.1991, 0.5711], ["H", "2i", 0.3323, 0.4249, 0.645], ["H", "2i", 0.4558, 1.0183, 0.6281], ["H", "2i", 0.4514, 0.0728, 0.1605], ["H", "2i", 0.4528, 0.6552, 0.7999]], "relaxed_in": "r²SCAN+rVV10", "starting_structure": "a measured one from the Crystallography Open Database"}, "ground_state": {"method": "r²SCAN+rVV10", "program": "our DFT code", "energy_above_hull_meV_per_atom": 196, "magnetic_order": "ferromagnetic", "kind_of_order_is_decided_in_this_method": false}, "notes_on_the_results": {"notes": ["The remaining notes are on the crystal's structure and ground state.", "The crystal's relaxation moved far from the starting structure.", "Its volume ends 8% smaller and its cell's b ends 7% shorter than in the measured structure from which it began. The calculation leaves out thermal and zero-point expansion.", "The magnetic order is undecided, since the lowest states are too close to rank with confidence.", "The gap depends on the order: in r²SCAN+rVV10 and on the same k-points, another state, with opposed spins and no net moment, has a gap that is 0.06 eV wider."]}, "run_times": {"this_property": ["Our DFT code, r²SCAN+rVV10 single point with density of states (62 atoms, 36 k-points, 336-point k-mesh for the density of states, spin-polarised): 7.3 min on 16 vCPUs (AMD EPYC)."]}}